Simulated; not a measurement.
{"material": "amorphous SiO₂/largely crystalline HfO₂ with an oxide layer of 50% Ba and 50% Mg", "family": "dipole layers between amorphous silica and largely crystalline hafnia", "design": {"dopant": "Ba", "codopant": "Mg", "share": 50}, "added_cations_1e14_per_cm2": {"Ba": 3.63, "Mg": 3.63}, "method": "Learned potentials made this structure. NEP89 quenched the two films, and PET-MAD relaxed them, and then, with every mass set to 25 u, melted the middle of the stack at 5000 K, held it at 3200 K for 4.5 ps, cooled it to 1400 K in 9 ps and then to 100 K, and relaxed it. r²SCAN at 500 eV (PAW, Γ point, dipole correction) then relaxed it for up to 12 steps, towards 0.12 eV/Å. Atoms tagged 0 stayed where the potentials put them, and those tagged 2 moved as one body. The undoped stacks' and crystalline oxides' values were calculated beforehand in the DFT code, with the same PAW files. A threshold shift is the vacuum step of a blank, which is the same stack with a layer of HfO₂, less this stack's.", "check_against_measurements": "This method missed its check: for six elements, differences between mean shifts were 0.32 V off, where 0.25 was allowed and predicting no change gives 0.44. That supports a large change's direction, and not its size. The other quantities are unchecked. No measured shift was compared for Ba.", "limits": "There is no silicon channel, gate metal or fixed charge, and the layer was put at the interface by hand. The potentials have no explicit long-range electrostatics. PET-MAD's energies favour large dipoles more than r²SCAN's do, so it probably exaggerates differences between layers. The slab's free faces can set its gap. The melt's height is fixed by an assumed volume for each oxide, which the added thickness mostly repeats.", "note": "This is one small glass. Its step scatters from glass to glass by 0.6 to 1.2 V, depending on the layer, so only the mean of many is a prediction. A state's shares are as the DFT code divides it among the atoms, and another division would give other shares.", "zero_of_the_shifts": "The blank only adds HfO₂ to HfO₂, which should shift nothing, yet its vacuum step lies 0.26 ± 0.05 V from that of the stack with no layer, for an unknown cause. So the zero of these shifts is unsure by about that much, and those from the blank were mostly more negative than the measured ones.", "threshold_shift_of_all_cells_V": {"mean": -0.983, "standard_error": 0.074, "cells": 128, "mean_from_the_stack_with_no_layer": -0.718}, "r2SCAN": {"vacuum_step_hafnia_less_silica_eV": -0.883, "slab_gap_eV": 4.081, "highest_filled_state_shares": {"O": 0.94, "Si": 0.02, "Hf": 0.02, "Mg": 0.01, "Ba": 0.01}, "lowest_empty_state_shares": {"O": 0.39, "Si": 0.0, "Hf": 0.61, "Mg": 0.0, "Ba": 0.0}, "threshold_shift_V": -0.083, "largest_force_left_eV_per_angstrom": 0.162, "dopants": {"Ba": {"effective_coordination_number": 6.21, "oxygen_bond_angstrom": 2.723, "share_of_its_oxygens_on_Si": 0.76, "share_of_its_oxygens_on_Hf": 0.38}, "Mg": {"effective_coordination_number": 4.5, "oxygen_bond_angstrom": 2.01, "share_of_its_oxygens_on_Si": 0.59, "share_of_its_oxygens_on_Hf": 0.53}}, "Si_O_Si_bridges": 40, "oxygens_on_one_Si": 16, "O_O_bonds": 0}, "HSE06_on_that_structure": {"vacuum_step_hafnia_less_silica_eV": -0.978, "slab_gap_eV": 5.129}, "structure_from_the_learned_potentials": {"cell_angstrom": [10.5, 10.5, 29.0], "elements": "O Si Si Si O O O Si O O O O O O O Si O O Si Si O O Si O O Si O O Si O Si O Si O Si O O O Si O O O O O Si Si O O O Si O O O O Si O O Si O O O O O Si O Si O Si Si Si O O O O Hf O O O Hf Hf O Hf O Hf Hf O O Hf O O O O Hf O O O O Hf Hf O O O Hf O O Hf O O O O Hf O Hf Hf O O Hf Hf Hf O O O O O O O O O Hf O O Hf Hf Hf Hf O O O O Hf O O O O Mg Ba Ba Ba Mg O Ba Mg O Mg O O O O O O", "tags": "0001010110010101001110110111000101111000000100001001010101111010110001011212121111122222121211121222222211212221121212112122121111212212112221111111111111111111", "positions_angstrom": [[7.743, 0.365, 5.741], [9.655, 6.299, 8.36], [7.18, 1.645, 6.616], [9.008, 7.761, 10.755], [1.966, 5.513, 5.943], [2.806, 3.955, 9.929], [10.245, 7.582, 7.575], [1.267, 9.175, 10.397], [10.168, 8.818, 10.108], [6.762, 8.245, 5.547], [7.498, 1.3, 8.194], [9.381, 1.346, 10.281], [8.402, 5.485, 7.71], [8.708, 10.488, 12.534], [0.429, 5.288, 8.282], [9.529, 1.196, 15.989], [3.124, 0.401, 6.968], [3.268, 7.054, 7.706], [3.888, 8.969, 15.276], [2.266, 3.486, 11.397], [7.374, 7.794, 10.439], [9.973, 4.476, 5.99], [6.213, 6.675, 10.912], [6.306, 5.674, 14.533], [5.882, 6.712, 7.534], [1.574, 8.224, 13.408], [9.536, 2.244, 14.77], [7.229, 10.42, 10.322], [1.796, 0.036, 7.838], [5.55, 1.588, 6.417], [4.544, 6.226, 8.292], [1.727, 8.32, 11.724], [3.195, 3.532, 8.384], [9.417, 6.418, 9.912], [1.248, 5.188, 13.911], [10.165, 5.081, 13.965], [1.837, 6.717, 13.924], [1.057, 1.199, 8.732], [6.973, 10.341, 8.743], [4.412, 6.795, 5.408], [4.245, 4.676, 7.91], [9.366, 8.758, 5.556], [4.045, 2.17, 8.493], [6.854, 5.228, 11.116], [7.913, 9.271, 6.136], [8.308, 4.665, 6.312], [7.144, 5.593, 5.509], [2.264, 9.379, 8.883], [1.897, 4.356, 15.162], [2.872, 6.86, 6.128], [5.365, 10.351, 8.385], [4.924, 6.57, 9.849], [7.734, 9.245, 7.785], [1.215, 0.187, 11.064], [6.051, 6.814, 5.922], [0.836, 2.733, 11.016], [7.751, 3.126, 6.286], [8.173, 0.853, 11.285], [8.812, 9.462, 17.968], [5.566, 7.118, 12.372], [0.281, 8.878, 14.161], [1.903, 3.441, 7.372], [9.302, 7.414, 12.249], [0.908, 4.65, 6.849], [1.74, 4.673, 12.386], [6.102, 7.195, 13.94], [0.64, 10.018, 6.867], [0.274, 8.526, 6.375], [4.538, 0.976, 7.535], [0.474, 1.368, 10.22], [1.712, 7.989, 5.738], [7.532, 2.145, 12.012], [4.454, 3.808, 16.098], [2.266, 5.8, 21.771], [10.098, 2.498, 19.347], [10.239, 2.305, 21.565], [8.576, 10.468, 15.492], [2.267, 9.301, 21.774], [4.934, 2.361, 19.478], [5.013, 5.848, 19.269], [6.016, 1.877, 17.768], [10.271, 5.691, 19.428], [1.083, 2.515, 17.959], [3.732, 9.299, 23.172], [6.397, 0.556, 22.07], [7.512, 2.308, 21.772], [4.984, 5.806, 21.587], [6.397, 7.554, 22.07], [1.036, 5.75, 17.827], [5.027, 0.553, 23.544], [4.796, 7.621, 14.964], [7.843, 4.056, 23.588], [10.158, 9.256, 19.48], [6.277, 6.088, 17.702], [3.617, 5.845, 17.574], [7.509, 9.306, 21.775], [5.968, 4.074, 19.908], [3.732, 2.299, 23.172], [8.989, 2.305, 23.152], [10.281, 7.555, 23.519], [7.841, 0.558, 23.587], [10.238, 5.804, 21.564], [3.731, 5.8, 23.169], [4.984, 9.305, 21.588], [1.006, 7.55, 19.896], [1.885, 0.631, 17.826], [2.584, 7.549, 23.588], [8.879, 0.76, 19.774], [2.584, 4.05, 23.587], [5.028, 7.551, 23.545], [1.152, 0.55, 22.052], [6.371, 2.184, 14.681], [2.217, 7.4, 18.066], [1.152, 4.05, 22.05], [0.933, 9.091, 17.874], [2.584, 0.549, 23.592], [5.029, 1.829, 16.014], [8.989, 5.804, 23.152], [2.604, 3.92, 17.053], [3.566, 3.568, 18.867], [10.283, 4.051, 23.52], [9.088, 4.187, 18.854], [10.28, 0.554, 23.52], [5.028, 4.053, 23.546], [6.173, 7.496, 19.915], [4.985, 2.306, 21.589], [3.688, 0.392, 18.922], [6.274, 9.328, 18.003], [4.896, 9.324, 19.474], [8.981, 7.378, 19.482], [2.267, 2.298, 21.774], [7.606, 7.658, 18.04], [1.152, 7.551, 22.05], [8.988, 9.304, 23.152], [7.548, 0.519, 18.345], [7.511, 5.805, 21.773], [0.838, 4.049, 20.05], [0.48, 0.481, 16.249], [7.842, 7.554, 23.586], [6.397, 4.055, 22.07], [10.237, 9.304, 21.565], [3.098, 8.626, 16.658], [0.93, 0.502, 19.729], [8.928, 1.821, 17.401], [9.916, 8.972, 16.208], [5.495, 3.738, 12.741], [8.602, 4.687, 15.922], [1.601, 1.194, 13.876], [7.898, 1.24, 13.918], [3.711, 7.659, 19.388], [9.196, 4.453, 11.7], [8.889, 8.813, 13.498], [3.223, 2.543, 12.232], [5.049, 5.734, 16.097], [4.622, 10.399, 15.402], [7.24, 8.232, 14.191], [2.958, 1.813, 16.49], [6.15, 0.547, 19.971], [2.828, 9.142, 14.003], [8.862, 7.226, 16.627]]}, "structure_after_r2SCAN": {"cell_angstrom": [10.5, 10.5, 29.0], "elements": "O Si Si Si O O O Si O O O O O O O Si O O Si Si O O Si O O Si O O Si O Si O Si O Si O O O Si O O O O O Si Si O O O Si O O O O Si O O Si O O O O O Si O Si O Si Si Si O O O O Hf O O O Hf Hf O Hf O Hf Hf O O Hf O O O O Hf O O O O Hf Hf O O O Hf O O Hf O O O O Hf O Hf Hf O O Hf Hf Hf O O O O O O O O O Hf O O Hf Hf Hf Hf O O O O Hf O O O O Mg Ba Ba Ba Mg O Ba Mg O Mg O O O O O O", "tags": "0001010110010101001110110111000101111000000100001001010101111010110001011212121111122222121211121222222211212221121212112122121111212212112221111111111111111111", "positions_angstrom": [[7.743, 0.365, 5.741], [9.655, 6.299, 8.36], [7.18, 1.645, 6.616], [9.025, 7.794, 10.661], [1.966, 5.513, 5.943], [2.767, 4.024, 9.873], [10.245, 7.582, 7.575], [1.297, 9.175, 10.359], [10.198, 8.846, 10.068], [6.762, 8.245, 5.547], [7.498, 1.3, 8.194], [9.415, 1.292, 10.201], [8.402, 5.485, 7.71], [8.725, 10.529, 12.469], [0.429, 5.288, 8.282], [9.744, 1.281, 15.748], [3.124, 0.401, 6.968], [3.268, 7.054, 7.706], [4.11, 9.123, 15.025], [2.242, 3.569, 11.333], [7.433, 7.862, 10.206], [9.973, 4.476, 5.99], [6.281, 6.79, 10.781], [6.447, 5.769, 14.22], [5.882, 6.712, 7.534], [1.673, 8.231, 13.317], [9.801, 2.208, 14.44], [7.2, 10.444, 10.321], [1.796, 0.036, 7.838], [5.55, 1.588, 6.417], [4.544, 6.226, 8.292], [1.778, 8.279, 11.643], [3.195, 3.532, 8.384], [9.481, 6.42, 9.911], [1.295, 5.235, 13.811], [10.218, 5.197, 13.919], [1.956, 6.743, 13.884], [1.057, 1.199, 8.732], [6.973, 10.341, 8.743], [4.412, 6.795, 5.408], [4.245, 4.676, 7.91], [9.366, 8.758, 5.556], [4.045, 2.17, 8.493], [6.919, 5.347, 10.987], [7.913, 9.271, 6.136], [8.308, 4.665, 6.312], [7.144, 5.593, 5.509], [2.264, 9.379, 8.883], [2.013, 4.281, 14.91], [2.872, 6.86, 6.128], [5.365, 10.351, 8.385], [4.92, 6.623, 9.828], [7.734, 9.245, 7.785], [1.25, 0.175, 11.056], [6.051, 6.814, 5.922], [0.849, 2.725, 11.01], [7.751, 3.126, 6.286], [8.198, 0.879, 11.209], [9.064, 9.348, 17.557], [5.744, 7.386, 12.214], [0.342, 8.85, 14.02], [1.903, 3.441, 7.372], [9.211, 7.433, 12.167], [0.908, 4.65, 6.849], [1.679, 4.793, 12.233], [6.253, 7.331, 13.781], [0.64, 10.018, 6.867], [0.274, 8.526, 6.375], [4.538, 0.976, 7.535], [0.498, 1.357, 10.222], [1.712, 7.989, 5.738], [7.603, 2.218, 11.863], [4.596, 3.838, 15.719], [2.636, 5.756, 21.334], [10.412, 2.494, 18.949], [10.61, 2.261, 21.128], [8.454, 10.788, 15.539], [2.637, 9.256, 21.337], [5.265, 2.329, 19.075], [5.298, 5.74, 18.876], [6.304, 1.883, 17.341], [10.575, 5.689, 19.018], [1.436, 2.445, 17.625], [4.103, 9.255, 22.734], [6.767, 0.512, 21.633], [7.883, 2.263, 21.335], [5.355, 5.761, 21.15], [6.767, 7.51, 21.633], [1.391, 5.704, 17.442], [5.398, 0.509, 23.107], [4.901, 7.704, 14.757], [8.213, 4.012, 23.151], [10.404, 9.267, 19.084], [6.55, 6.001, 17.314], [3.881, 5.886, 17.197], [7.88, 9.262, 21.338], [6.35, 4.017, 19.495], [4.103, 2.255, 22.735], [9.36, 2.26, 22.715], [10.652, 7.51, 23.082], [8.212, 0.513, 23.15], [10.608, 5.759, 21.128], [4.102, 5.755, 22.732], [5.355, 9.261, 21.151], [1.368, 7.497, 19.481], [2.228, 0.508, 17.451], [2.955, 7.505, 23.151], [9.256, 0.642, 19.263], [2.955, 4.005, 23.15], [5.398, 7.507, 23.108], [1.523, 0.505, 21.616], [6.617, 2.484, 14.43], [2.526, 7.402, 17.749], [1.523, 4.005, 21.613], [1.163, 8.986, 17.468], [2.954, 0.505, 23.156], [5.253, 1.906, 15.649], [9.36, 5.759, 22.715], [2.794, 3.944, 16.781], [3.978, 3.693, 18.516], [10.653, 4.007, 23.083], [9.368, 4.204, 18.546], [10.65, 0.51, 23.083], [5.398, 4.009, 23.109], [6.518, 7.453, 19.491], [5.356, 2.262, 21.152], [4.03, 0.46, 18.589], [6.547, 9.28, 17.548], [5.22, 9.319, 19.039], [9.301, 7.386, 19.162], [2.638, 2.254, 21.337], [7.873, 7.598, 17.722], [1.522, 7.506, 21.613], [9.359, 9.26, 22.715], [7.868, 0.478, 17.796], [7.882, 5.761, 21.336], [1.182, 4.042, 19.608], [0.609, 0.43, 15.987], [8.213, 7.51, 23.15], [6.767, 4.011, 21.634], [10.608, 9.26, 21.128], [3.435, 9.006, 16.518], [1.311, 0.405, 19.332], [9.27, 2.026, 17.136], [10.24, 8.787, 15.984], [5.56, 3.824, 12.491], [8.589, 4.574, 15.775], [1.81, 1.277, 13.731], [8.029, 1.376, 13.773], [4.044, 7.651, 19.018], [9.224, 4.51, 11.714], [8.945, 8.848, 13.378], [3.269, 2.686, 12.143], [5.235, 5.729, 15.765], [4.906, 10.511, 14.884], [7.351, 8.357, 14.227], [3.206, 1.761, 16.121], [6.526, 0.513, 19.514], [2.901, 9.189, 13.878], [9.193, 7.029, 16.402]]}, "run_times": ["melt and quench of 2 cells with the learned potential PET-MAD, 64 runs (160 atoms): 2,010 to 4,848 s each on 4 vCPUs (AMD EPYC, Intel Xeon).", "r²SCAN relaxation, 128 runs (160 atoms): 110 to 1,041 s each on 16 vCPUs (AMD EPYC, Intel Xeon).", "HSE06 single point, 4 runs (160 atoms): 398 to 559 s each on 16 vCPUs (AMD EPYC)."]}